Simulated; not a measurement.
{"formula": "TlCuPuBr6", "space_group": "C2/c", "property": "relaxed structure and formation energy", "method": {"name": "r²SCAN+U+rVV10 (U = 3 eV on Cu)", "program": "dft", "known_error": "On oxides, oxysalts and halides of mono- and divalent Cu in our tests, each left out of the fit of its elements' energies, it missed measured formation enthalpies by 0.02 eV per atom on average."}, "notes": ["A learned potential took the relaxation's first steps, and DFT finished it. No distortion of lower symmetry was looked for, except any that an order of spins or orbitals brings, so the crystal may be unstable against one.", "The values with spin–orbit coupling rest on a further run, with no atom moved and the spins started along c. All the others leave it out. With Pa to Cm we haven't tested the coupling's effect on the formation energy against measurement, and it can differ much between functionals and between programs.", "The hull is built from a list of measured and predicted phases of these elements, in the same method. Most of those were relaxed by a learned potential and then loosely by DFT, which in a few left the potential's cell as it was.", "The energies of the metals with a U, and of O₂, F₂ and Cl₂, each have a shift that is fitted to measured formation enthalpies.", "The density takes Pu's mass number as 244.", "A label such as Br1 counts that element's sites, in the structure's order.", "Our list of phases has no other structure of this formula, so none was compared.", "A partly filled 5f shell has several states in r²SCAN, and a calculation can end in one that is up to 0.1 eV per atom above the lowest, with another gap and another ranking of the magnetic orders. An order of the 5f electrons can distort a crystal far more here than it really does: in our tests it strained a cubic one by 3.5%.", "The moments on plutonium are the spins alone, without the orbital moment, which opposes the spin and is usually as large or larger. The real moments on plutonium, and their order, may be quite different, or they may vanish. With five 5f electrons plutonium's real moment is about 1 μB at most, and with six it is zero, so a larger spin here doesn't mean a larger real moment.", "Plutonium has no stable isotope, so this crystal is radioactive.", "r²SCAN+U+rVV10 can choose the wrong magnetic order, or give one to a crystal that really has none."], "structure": {"cell": {"a": 6.818, "b": 12.408, "c": 13.957, "beta": 91.95}, "sites": [["Tl", "4a", 0, 0, 0], ["Cu", "4e", 0, 0.3293, 0.25], ["Pu", "4e", 0, 0.666, 0.25], ["Br", "8f", 0.1373, 0.4966, 0.1407], ["Br", "8f", 0.1717, 0.1932, 0.1285], ["Br", "8f", 0.1912, 0.1787, 0.6419]], "relaxed_in": "r²SCAN+U+rVV10 (U = 3 eV on Cu)", "before_relaxation": {"source": "a calculated one from the Alexandria database", "space_group": "P-31c", "cell": {"a": 7.084, "c": 14.702}, "sites": [["Tl", "2b", 0, 0, 0], ["Cu", "2c", "1/3", "2/3", 0.25], ["Pu", "2d", "2/3", "1/3", 0.25], ["Br", "12i", 0.0152, 0.3727, 0.1438]]}}, "values": {"formation_energy_eV_per_atom": -1.177, "energy_above_hull_meV_per_atom": 66, "band_gap_eV": 0.13, "gap_is_direct": true, "least_direct_gap_eV": 0.13, "density_g_per_cm3": 5.58, "volume_Å3_per_atom": 32.78, "magnetic_order": "antiferromagnetic", "kind_of_order_is_decided_in_this_method": true, "net_moment_μB_per_formula_unit": 0.0, "formation_energy_with_spin_orbit_eV_per_atom": -1.162, "band_gap_with_spin_orbit_eV": 0.12, "dimensions_of_bonding": 3, "is_polar": false, "nearest_neighbours_Å": {"Cu–Br": 2.55, "Pu–Br": 2.78, "Tl–Br": 3.19}, "neighbours": {"Tl": "6 Br (2 at 3.19, 2 at 3.21 and 2 at 3.22 Å) [TlBr₆ octahedron, angles 85 to 95°]", "Cu": "6 Br (2 at 2.55, 2 at 2.69 and 2 at 2.76 Å) [CuBr₆ octahedron, angles 82 to 102°]", "Pu": "6 Br (4 at 2.78 and 2 at 2.80 Å) [PuBr₆ octahedron, angles 82 to 98°]", "Br1": "1 Cu at 2.76 Å, 1 Pu at 2.78 Å and 1 Tl at 3.21 Å", "Br2": "1 Cu at 2.69 Å, 1 Pu at 2.78 Å and 1 Tl at 3.19 Å", "Br3": "1 Cu at 2.55 Å, 1 Pu at 2.80 Å and 1 Tl at 3.22 Å"}, "shortest_distances_of_other_pairs_Å": {"Cu–Pu": 3.97}, "lowest_mixture_of_other_formulas": [{"formula": "Tl2PuBr5", "space_group": "Pnma", "share_of_atoms": 0.444, "formation_energy_eV_per_atom": -1.49, "structure_is_from": "Alexandria"}, {"formula": "CuBr2", "space_group": "C2/m", "share_of_atoms": 0.333, "formation_energy_eV_per_atom": -0.451, "structure_is_from": "the Materials Project"}, {"formula": "PuBr3", "space_group": "C2/m", "share_of_atoms": 0.222, "formation_energy_eV_per_atom": -1.936, "structure_is_from": "the Materials Project"}], "energy_above_that_mixture_meV_per_atom": 66}, "notes_on_the_results": {"notes": ["The crystal's relaxation began in space group P-31c with 18 atoms in the primitive cell, and didn't keep that symmetry.", "Through its 6 Br, Tl shares corners with 6 Cu and 6 Pu. Through its 6 Br, Cu shares edges with 3 Pu, and corners with 6 Tl. Through its 6 Br, Pu shares edges with 3 Cu, and corners with 6 Tl.", "The formation energy is relative to hcp Tl, Cu's fitted energy, distorted δ-Pu (not its usual form, antiferromagnetic in r²SCAN+rVV10, unlike the real metal) and solid Br₂.", "Occupations of the d shells' natural orbitals, out of 1 for each spin, with U = 3 eV on Cu: Cu, majority 1.00 × 3, 0.99 × 2 and minority 1.00 × 2, 0.99 × 2, 0.89.", "The band gap is direct, at the zone-boundary point k = (0, 1, 0). The valence bands are as high at Γ, to within 0.01 eV. The conduction bands are as low at the zone-boundary point k = (0, 1, 0.5), to within 0.01 eV. r²SCAN puts the filled 5f levels of plutonium too high and the empty ones too low, so the real gap may be much wider than r²SCAN's, as it was by 1.5 to 2 eV in our tests of three dioxides. Here k is in the reciprocal axes of the conventional cell.", "Spin–orbit coupling changes the gap by at most a third, and on average narrows the direct gaps by under a third of the least one, so the bands are taken not to be inverted by it.", "A run with spin–orbit coupling can settle in several states, so it was started both afresh and from the saved density of a run without the coupling. The start from the density gives the values with the coupling, since it ended 39 meV per Pu atom below the fresh start, which had a gap of 0.18 eV. These starts can't rule out a still lower state. Each run that read the density was on the DFT code, and its time includes a repeat of the run that saved it."]}, "run_times": {"relaxation_and_ground_state": ["The learned potential PET-OMat, first guess at the structure, which DFT may not use (18 atoms): 6 s on 4 vCPUs (AMD EPYC).", "r²SCAN+U+rVV10 single point, 13 runs (spin-polarised): from 47 s (18 atoms, 48 k-points, light settings) to 8.2 min (36 atoms, 24 k-points, light settings) on 16 vCPUs (Intel Xeon), summing to 42 min.", "r²SCAN+U+rVV10 relaxation, 7 runs (spin-polarised): from 99 s (18 atoms, 75 k-points, 2 steps) to 29 min (36 atoms, 84 k-points, 4 steps) on 16 vCPUs (Intel Xeon), summing to 88 min.", "r²SCAN+U+rVV10 single point with band energies, 3 runs (18 atoms, spin-polarised): from 58 s (24 k-points, bands at 10 k-points) to 4.1 min (75 k-points, bands at 99 k-points) on 16 vCPUs, summing to 8.4 min.", "r²SCAN+U+rVV10+SOC single point with band energies, 2 runs (18 atoms, 24 k-points, bands at 10 k-points): 16 to 17 min each on 16 vCPUs.", "r²SCAN+U+rVV10+SOC single point with band energies, 2 runs (18 atoms, 24 k-points, with a search for the band edges over many further k-points): 13 to 54 min each on 32 vCPUs.", "Together these used 82 vCPU-hours."]}}